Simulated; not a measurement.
{"formula": "Ba3AgZn3", "space_group": "C2/m", "property": "Bader charges", "method": {"name": "r²SCAN, with Bader's analysis of the density", "program": "our DFT code", "known_error": "In our tests on over 100 crystals, our DFT code's and VASP's mean charges of an element differed by 0.01 e in the median, and by about 0.3 e at most, in perchlorates, where our DFT code's match a calculation with all the electrons."}, "notes": ["Sites are numbered by element in the order of the structure's list, and are given only where an element's atoms differ by 0.05 e or more.", "A Bader charge is not an oxidation state: in a salt it's usually smaller, and in an alloy it also counts how the atoms share the space.", "Our own script averages the atoms' charges, and gives any maximum of the density on a bond between two like atoms of a non-metal or metalloid to those atoms.", "Electrons between the atoms, as in an electride, count as an atom's unless the density has a maximum there."], "structure": {"cell": {"a": 11.914, "b": 4.802, "c": 16.812, "beta": 108.54}, "sites": [["Ba", "4i", 0.0447, 0, 0.2703], ["Ba", "4i", 0.1799, 0, 0.5777], ["Ba", "4i", 0.3181, 0, 0.9], ["Ag", "4i", 0.4023, 0, 0.123], ["Zn", "4i", 0.0512, 0, 0.9426], ["Zn", "4i", 0.3446, 0, 0.2702], ["Zn", "4i", 0.4824, 0, 0.5753]], "relaxed_in": "r²SCAN", "starting_structure": "a calculated one from the Alexandria database"}, "values": {"mean_charges_e": {"Ba": 1.07, "Ag": -0.87, "Zn": -0.78}, "charges_of_unlike_sites_e": {"Ba1": 1.05, "Ba2": 0.99, "Ba3": 1.18, "Zn1": -0.48, "Zn2": -0.87, "Zn3": -1.0}, "mean_basin_volumes_Å3": {"Ba": 33.2, "Ag": 31.6, "Zn": 32.3}}, "ground_state": {"method": "r²SCAN", "program": "our DFT code", "energy_above_hull_meV_per_atom": 36, "magnetic_order": "none"}, "run_times": {"this_property": ["Our DFT code, r²SCAN single point with Bader charges (14 atoms, 225 k-points): 28 s on 16 vCPUs (AMD EPYC)."]}}